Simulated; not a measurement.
{"material": "amorphous SiO₂/largely crystalline HfO₂ with an oxide layer of 75% Y and 25% Lu", "family": "dipole layers between amorphous silica and largely crystalline hafnia", "design": {"dopant": "Y", "codopant": "Lu", "share": 25}, "added_cations_1e14_per_cm2": {"Lu": 1.81, "Y": 5.44}, "method": "Learned potentials made this structure. NEP89 quenched the two films, and PET-MAD relaxed them, and then, with every mass set to 25 u, melted the middle of the stack at 5000 K, held it at 3200 K for 4.5 ps, cooled it to 1400 K in 9 ps and then to 100 K, and relaxed it. r²SCAN at 500 eV (PAW, Γ point, dipole correction) then relaxed it for up to 12 steps, towards 0.12 eV/Å. Atoms tagged 0 stayed where the potentials put them, and those tagged 2 moved as one body. The undoped stacks' and crystalline oxides' values were calculated beforehand in the DFT code, with the same PAW files. A threshold shift is the vacuum step of a blank, which is the same stack with a layer of HfO₂, less this stack's.", "check_against_measurements": "This method missed its check: for six elements, differences between mean shifts were 0.32 V off, where 0.25 was allowed and predicting no change gives 0.44. That supports a large change's direction, and not its size. The other quantities are unchecked. No measured shift was compared for Lu. Measured with Y alone, in other stacks: −0.14 V for 0.1 nm of its oxide, and −0.22 V for 0.7 nm (Zheng et al., IEEE Transactions on Electron Devices, 2022).", "limits": "There is no silicon channel, gate metal or fixed charge, and the layer was put at the interface by hand. The potentials have no explicit long-range electrostatics. PET-MAD's energies favour large dipoles more than r²SCAN's do, so it probably exaggerates differences between layers. The slab's free faces can set its gap. The melt's height is fixed by an assumed volume for each oxide, which the added thickness mostly repeats.", "note": "This is one small glass. Its step scatters from glass to glass by 0.6 to 1.2 V, depending on the layer, so only the mean of many is a prediction. A state's shares are as the DFT code divides it among the atoms, and another division would give other shares.", "zero_of_the_shifts": "The blank only adds HfO₂ to HfO₂, which should shift nothing, yet its vacuum step lies 0.26 ± 0.05 V from that of the stack with no layer, for an unknown cause. So the zero of these shifts is unsure by about that much, and those from the blank were mostly more negative than the measured ones.", "threshold_shift_of_all_cells_V": {"mean": -0.288, "standard_error": 0.077, "cells": 128, "mean_from_the_stack_with_no_layer": -0.024}, "r2SCAN": {"vacuum_step_hafnia_less_silica_eV": -0.363, "slab_gap_eV": 3.991, "highest_filled_state_shares": {"Si": 0.0, "O": 0.94, "Hf": 0.06, "Y": 0.0, "Lu": 0.0}, "lowest_empty_state_shares": {"Si": 0.13, "O": 0.69, "Hf": 0.02, "Y": 0.15, "Lu": 0.01}, "threshold_shift_V": -1.331, "largest_force_left_eV_per_angstrom": 0.064, "dopants": {"Lu": {"effective_coordination_number": 5.44, "oxygen_bond_angstrom": 2.243, "share_of_its_oxygens_on_Si": 0.58, "share_of_its_oxygens_on_Hf": 0.42}, "Y": {"effective_coordination_number": 4.66, "oxygen_bond_angstrom": 2.2, "share_of_its_oxygens_on_Si": 0.73, "share_of_its_oxygens_on_Hf": 0.27}}, "Si_O_Si_bridges": 38, "oxygens_on_one_Si": 20, "O_O_bonds": 0}, "structure_from_the_learned_potentials": {"cell_angstrom": [10.5, 10.5, 29.0], "elements": "Si O O O O O Si O O O O O Si Si O Si O O O Si O O O Si O Si Si Si O O Si Si O Si Si Si O O O Si Si O Si O O Si O O O O O Si O Si O O O O Si O Si O Si O O O O O O O O O O O O O O O Hf Hf O O O O O Hf Hf Hf Hf O O O O O O O Hf O Hf Hf O Hf O Hf Hf O O O O O Hf O O O O O O Hf O O O Hf O O Hf Hf O Hf O O Hf O Hf Hf O Hf O O O O O O Hf Hf Y Lu Y O O O Lu Y Y Y O O O O O O O Y O O", "tags": "11011111001111111000010010000111011000100000100000101010101000101110011111122212122121211121221121222221222111211212211212111112221221221112221111111111111111111111", "positions_angstrom": [[10.026, 2.842, 11.545], [2.979, 5.1, 13.123], [5.498, 1.942, 7.737], [5.904, 8.811, 11.784], [9.777, 2.105, 16.58], [3.772, 7.984, 9.794], [2.593, 6.921, 9.385], [1.502, 7.308, 13.199], [8.62, 5.064, 6.637], [3.021, 6.167, 7.943], [6.047, 1.337, 11.293], [8.937, 2.139, 12.54], [4.87, 7.783, 11.015], [10.35, 3.649, 16.41], [5.665, 5.855, 13.597], [8.859, 0.727, 13.4], [5.45, 6.284, 10.913], [2.45, 4.68, 5.734], [6.457, 4.384, 7.966], [3.416, 8.642, 6.198], [3.221, 0.674, 7.377], [8.255, 5.749, 9.204], [1.993, 8.897, 6.994], [6.089, 3.212, 6.914], [9.551, 6.999, 11.116], [8.752, 9.887, 7.259], [2.376, 6.126, 6.428], [6.188, 8.374, 7.749], [5.011, 3.895, 5.911], [3.712, 1.462, 9.774], [6.009, 5.308, 12.092], [5.923, 1.046, 14.754], [9.232, 0.253, 5.959], [8.77, 5.665, 10.76], [2.576, 6.421, 12.365], [0.744, 7.982, 7.52], [3.233, 3.182, 7.729], [9.786, 8.64, 7.431], [1.16, 7.659, 9.054], [7.53, 5.58, 7.753], [8.826, 3.444, 6.538], [0.48, 1.343, 7.577], [0.002, 1.269, 6.017], [3.533, 9.895, 5.168], [2.294, 6.092, 10.755], [3.462, 3.5, 6.13], [7.404, 2.807, 6.067], [4.726, 8.61, 7.131], [8.807, 0.345, 8.578], [3.287, 2.171, 5.223], [4.993, 5.283, 16.209], [3.953, 1.818, 8.278], [3.624, 1.954, 12.44], [2.821, 0.724, 5.77], [5.401, 3.863, 11.766], [9.991, 2.781, 5.61], [5.164, 10.15, 14.331], [9.069, 2.975, 8.08], [5.389, 6.415, 15.125], [6.768, 6.92, 7.331], [9.789, 1.638, 8.637], [0.836, 6.633, 6.59], [5.202, 2.326, 12.224], [7.237, 9.408, 7.085], [0.407, 3.72, 18.033], [10.28, 1.792, 10.183], [9.65, 4.26, 10.928], [3.229, 7.18, 5.517], [1.272, 0.677, 5.256], [7.606, 5.379, 11.879], [0.156, 6.918, 18.279], [6.234, 8.639, 9.325], [2.711, 1.656, 15.475], [0.631, 5.17, 19.988], [1.993, 0.759, 17.942], [9.944, 5.371, 23.783], [1.887, 5.377, 23.822], [7.455, 3.629, 22.014], [3.704, 1.665, 17.114], [0.739, 0.122, 23.403], [7.53, 0.529, 14.411], [9.981, 3.621, 21.826], [1.888, 8.871, 23.823], [6.727, 7.336, 15.352], [4.688, 5.383, 23.764], [1.519, 0.212, 19.82], [3.319, 8.876, 22.288], [1.991, 3.555, 19.629], [4.344, 5.48, 18.14], [3.219, 9.343, 20.091], [4.69, 1.882, 23.766], [3.133, 5.341, 20.066], [9.981, 7.123, 21.826], [4.73, 7.128, 21.806], [10.081, 0.145, 18.553], [6.068, 9.044, 19.876], [8.572, 5.379, 22.31], [0.796, 8.774, 19.835], [8.571, 1.879, 22.31], [0.739, 7.124, 23.405], [7.457, 7.131, 22.015], [5.98, 0.131, 23.398], [4.689, 8.88, 23.762], [3.724, 8.446, 17.069], [0.74, 3.623, 23.405], [2.201, 0.123, 22.005], [4.729, 3.626, 21.81], [4.392, 10.222, 17.742], [9.66, 8.96, 16.608], [5.849, 5.145, 19.373], [5.981, 3.63, 23.398], [9.376, 4.976, 16.51], [8.423, 8.526, 20.174], [7.129, 5.381, 23.827], [8.143, 7.007, 18.089], [2.203, 3.626, 22.008], [9.944, 8.879, 23.782], [9.618, 8.646, 18.636], [8.19, 3.611, 18.428], [1.89, 1.872, 23.822], [5.532, 1.577, 16.201], [5.981, 7.131, 23.395], [8.206, 5.471, 20.248], [5.26, 7.326, 18.093], [6.801, 7.215, 19.635], [9.438, 5.313, 18.683], [10.192, 0.308, 14.163], [3.32, 1.876, 22.291], [7.131, 1.882, 23.832], [7.453, 0.132, 22.016], [6.807, 3.381, 19.879], [7.128, 8.882, 23.828], [3.319, 5.378, 22.29], [4.921, 0.031, 19.73], [2.2, 7.126, 22.003], [8.571, 8.882, 22.309], [0.603, 2.088, 20.018], [3.796, 7.595, 12.312], [3.09, 1.742, 20.188], [4.728, 0.129, 21.809], [9.948, 1.873, 23.779], [9.979, 0.119, 21.823], [1.62, 6.897, 19.728], [9.559, 2.058, 18.742], [8.864, 7.07, 15.849], [0.509, 0.158, 16.23], [7.063, 10.256, 10.506], [2.755, 6.928, 18.015], [1.729, 9.89, 12.239], [5.661, 1.911, 19.279], [6.948, 8.838, 13.718], [2.371, 3.237, 13.908], [3.047, 9.14, 13.852], [10.327, 8.477, 12.44], [4.21, 7.586, 15.244], [0.986, 2.727, 12.194], [5.762, 2.302, 13.755], [0.828, 3.853, 15.206], [8.265, 1.911, 20.245], [8.485, 10.087, 12.224], [3.303, 3.557, 18.012], [2.127, 1.127, 11.126], [8.868, 7.979, 13.917], [2.248, 9.25, 15.916]]}, "structure_after_r2SCAN": {"cell_angstrom": [10.5, 10.5, 29.0], "elements": "Si O O O O O Si O O O O O Si Si O Si O O O Si O O O Si O Si Si Si O O Si Si O Si Si Si O O O Si Si O Si O O Si O O O O O Si O Si O O O O Si O Si O Si O O O O O O O O O O O O O O O Hf Hf O O O O O Hf Hf Hf Hf O O O O O O O Hf O Hf Hf O Hf O Hf Hf O O O O O Hf O O O O O O Hf O O O Hf O O Hf Hf O Hf O O Hf O Hf Hf O Hf O O O O O O Hf Hf Y Lu Y O O O Lu Y Y Y O O O O O O O Y O O", "tags": "11011111001111111000010010000111011000100000100000101010101000101110011111122212122121211121221121222221222111211212211212111112221221221112221111111111111111111111", "positions_angstrom": [[10.108, 2.89, 11.506], [3.094, 5.172, 13.081], [5.498, 1.942, 7.737], [5.934, 8.887, 11.704], [9.742, 1.974, 16.285], [3.76, 8.037, 9.704], [2.607, 6.941, 9.363], [1.577, 7.352, 13.08], [8.62, 5.064, 6.637], [3.021, 6.167, 7.943], [6.157, 1.448, 11.158], [9.028, 2.199, 12.512], [4.968, 7.856, 10.831], [10.316, 3.512, 16.14], [5.722, 5.915, 13.397], [8.919, 0.731, 13.257], [5.56, 6.351, 10.732], [2.45, 4.68, 5.734], [6.457, 4.384, 7.966], [3.416, 8.642, 6.198], [3.221, 0.674, 7.377], [8.306, 5.772, 9.156], [1.993, 8.897, 6.994], [6.089, 3.212, 6.914], [9.616, 7.024, 11.032], [8.752, 9.887, 7.259], [2.376, 6.126, 6.428], [6.188, 8.374, 7.749], [5.011, 3.895, 5.911], [3.784, 1.418, 9.762], [6.063, 5.351, 11.912], [6.026, 1.095, 14.61], [9.232, 0.253, 5.959], [8.85, 5.682, 10.695], [2.676, 6.468, 12.288], [0.744, 7.982, 7.52], [3.233, 3.182, 7.729], [9.786, 8.64, 7.431], [1.162, 7.667, 9.05], [7.53, 5.58, 7.753], [8.826, 3.444, 6.538], [0.48, 1.343, 7.577], [0.002, 1.269, 6.017], [3.533, 9.895, 5.168], [2.363, 6.068, 10.7], [3.462, 3.5, 6.13], [7.404, 2.807, 6.067], [4.726, 8.61, 7.131], [8.807, 0.345, 8.578], [3.287, 2.171, 5.223], [4.923, 5.218, 15.927], [3.953, 1.818, 8.278], [3.716, 1.97, 12.338], [2.821, 0.724, 5.77], [5.403, 3.924, 11.604], [9.991, 2.781, 5.61], [5.255, 10.216, 14.172], [9.069, 2.975, 8.08], [5.4, 6.398, 14.933], [6.768, 6.92, 7.331], [9.789, 1.638, 8.637], [0.836, 6.633, 6.59], [5.274, 2.392, 12.101], [7.237, 9.408, 7.085], [0.347, 3.581, 17.757], [10.3, 1.797, 10.167], [9.747, 4.292, 10.848], [3.229, 7.18, 5.517], [1.272, 0.677, 5.256], [7.667, 5.346, 11.766], [0.087, 6.782, 17.97], [6.172, 8.605, 9.335], [2.895, 1.588, 15.218], [0.536, 5.036, 19.7], [1.981, 0.654, 17.647], [9.839, 5.231, 23.469], [1.782, 5.237, 23.508], [7.35, 3.488, 21.7], [3.774, 1.576, 16.91], [0.634, -0.019, 23.089], [7.619, 0.551, 14.286], [9.876, 3.48, 21.512], [1.783, 8.73, 23.508], [6.757, 7.278, 15.208], [4.583, 5.243, 23.45], [1.461, 0.085, 19.502], [3.214, 8.735, 21.974], [1.911, 3.419, 19.333], [4.253, 5.369, 17.862], [3.16, 9.229, 19.735], [4.585, 1.742, 23.452], [3.041, 5.215, 19.768], [9.876, 6.982, 21.512], [4.625, 6.987, 21.492], [10.047, 0.015, 18.253], [5.989, 8.89, 19.611], [8.467, 5.238, 21.996], [0.732, 8.641, 19.543], [8.466, 1.738, 21.996], [0.634, 6.983, 23.091], [7.352, 6.99, 21.701], [5.875, -0.009, 23.084], [4.584, 8.74, 23.448], [3.672, 8.358, 16.867], [0.635, 3.482, 23.091], [2.096, -0.017, 21.69], [4.624, 3.486, 21.495], [4.409, 10.125, 17.454], [9.646, 8.837, 16.339], [5.765, 5.016, 19.073], [5.876, 3.489, 23.083], [9.328, 4.821, 16.218], [8.341, 8.396, 19.866], [7.024, 5.24, 23.513], [8.095, 6.866, 17.791], [2.098, 3.486, 21.693], [9.839, 8.739, 23.468], [9.562, 8.516, 18.361], [8.121, 3.475, 18.125], [1.785, 1.732, 23.508], [5.653, 1.594, 16.072], [5.876, 6.99, 23.08], [8.112, 5.331, 19.936], [5.192, 7.212, 17.824], [6.737, 7.07, 19.33], [9.362, 5.176, 18.389], [10.258, 0.199, 13.938], [3.215, 1.735, 21.976], [7.026, 1.742, 23.518], [7.348, -0.008, 21.702], [6.73, 3.257, 19.562], [7.023, 8.742, 23.514], [3.214, 5.238, 21.976], [4.889, -0.102, 19.452], [2.095, 6.985, 21.689], [8.466, 8.741, 21.994], [0.524, 1.949, 19.724], [3.889, 7.63, 12.162], [3.015, 1.618, 19.882], [4.623, -0.012, 21.495], [9.843, 1.732, 23.464], [9.874, -0.021, 21.509], [1.533, 6.753, 19.428], [9.484, 1.917, 18.46], [8.908, 6.935, 15.589], [0.491, 0.014, 16.016], [7.079, 10.307, 10.434], [2.686, 6.802, 17.732], [1.81, 9.91, 12.096], [5.559, 1.805, 18.954], [6.963, 8.819, 13.628], [2.518, 3.277, 13.814], [3.171, 9.228, 13.681], [10.409, 8.523, 12.346], [4.265, 7.605, 15.041], [1.081, 2.792, 12.116], [5.876, 2.364, 13.615], [0.853, 3.74, 14.994], [8.157, 1.758, 19.925], [8.538, 10.144, 12.051], [3.25, 3.461, 17.732], [2.16, 1.162, 11.064], [8.876, 7.952, 13.718], [2.238, 9.186, 15.669]]}, "run_times": ["melt and quench of 2 cells with the learned potential PET-MAD, 64 runs (164 atoms): 2,551 to 5,134 s each on 4 vCPUs (AMD EPYC, Intel Xeon).", "r²SCAN relaxation, 128 runs (164 atoms): 140 to 786 s each on 16 vCPUs (AMD EPYC, Intel Xeon).", "HSE06 single point, 4 runs (164 atoms): 558 to 772 s each on 16 vCPUs (AMD EPYC)."]}